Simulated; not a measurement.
{"formula": "ZrRhSi", "space_group": "P-62m", "property": "electric field gradients and quadrupole couplings", "method": {"name": "r²SCAN", "program": "dft", "known_error": "In our tests on 74 crystals, 83 quadrupole couplings of various elements lay typically 10% from the measured ones, and within 25% four times in five, though small ones can be far off."}, "notes": ["The gradients are for atoms at rest. Vzz is the tensor's principal value of largest size. A coupling is the size of eQVzz/h, for the isotope's tabulated quadrupole moment Q (Stone, IAEA, INDC(NDS)-0833, 2021). A site's number counts its element's sites in the structure's order."], "caution": "Some of these results are doubtful; see the notes after them.", "values": {"sites": {"Zr": {"Vzz_1e21_V_per_m2": 0.82, "asymmetry": 0.14, "Vzz_axis": "along c", "isotope": "91Zr", "quadrupole_coupling_size_MHz": 3.51, "highest_NQR_line_MHz": 1.05}, "Rh": {"Vzz_1e21_V_per_m2": -2.7, "asymmetry": 0.39}, "Si1": {"Vzz_1e21_V_per_m2": -2.29, "asymmetry": 0.0}, "Si2": {"Vzz_1e21_V_per_m2": -1.49, "asymmetry": 0.0}}}, "structure": {"cell": {"a": 6.491, "c": 3.934}, "sites": [["Zr", "3f", 0.4266, 0, 0], ["Rh", "3g", 0.7537, 0, 0.5], ["Si", "1a", 0, 0, 0], ["Si", "2d", "1/3", "2/3", 0.5]], "relaxed_in": "r²SCAN", "starting_structure": "a calculated one from the Alexandria database"}, "ground_state": {"method": "r²SCAN", "program": "dft", "energy_above_hull_meV_per_atom": 38, "magnetic_order": "none"}, "notes_on_the_results": {"notes": ["At Rh, Si1 and Si2, a coarser mesh of k-points may change the gradient by up to a quarter, or by 0.04 × 10²¹ V/m² where it is small.", "The remaining notes are on the crystal's structure and ground state.", "The crystal lies 38 meV per atom above another structure of this formula, one built by analogy with a form of ZrIrSi, in space group Pnma."]}, "run_times": {"this_property": ["r²SCAN single point with electric field gradients (9 atoms, 3,549 k-points): 17 s on 16 vCPUs (Intel Xeon).", "r²SCAN single point with electric field gradients (9 atoms, 1,600 k-points): 24 s on 4 vCPUs (AMD EPYC).", "Together these used 6.1 vCPU-minutes."]}}